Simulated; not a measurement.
{"material": "amorphous NbScO₄ on GaN", "family": "amorphous insulators on GaN and silicon carbide", "design": {"channel": "GaN", "host": "Sc", "guest": "Nb", "share": 0.5, "nitrogen": 0}, "what": "one periodic stack of amorphous NbScO₄ and GaN(0001), with two interfaces", "formula": "Ga120Nb18Sc18H18N120O81", "method": "Quenched from the melt with the learned potential PET-MAD, and partly relaxed in r²SCAN with the channel's inner planes held. The barriers use this stack's line-up, HSE06 edges for the channel, and dielectric-dependent PBE0 edges for the vibrating glass. The channel is two mirrored halves, whose backs are capped with hydrogen and face each other across a gap.", "check_against_measurements": {"summary": "Barriers for holes were compared with 18 photoemission values from three groups, mostly of simple oxides on GaN. A change of insulator within one group's values was 0.63 eV off, against 1.03 eV for predicting no change, but among the metal oxides alone it was hardly better than predicting no change. Barriers for electrons failed the same check (1.6 eV off, no better than no change), and oxynitrides, the interface's own dipole and the other properties are unchecked.", "properties": {"barrier for holes": {"bar": "missed, with an error in a change of 0.63 eV, where 0.5 was allowed and predicting no change gives 1.03", "least_change_taken_as_resolved": "0.65 eV"}}, "failed": {"barrier for electrons": "an error in a change of 1.63 eV, against a bar of 0.50 and 1.60 for predicting no change"}}, "known_limit": "Against 12 measured cases on GaN and SiC, ten of this method's conduction edges were within about 0.8 eV, as often high as low. MgO's was about 3 eV too low, and that of an oxide of Al and Ti 1.5 eV too high. So a change in the barrier for electrons between insulators was no better than predicting none.", "caveats": ["By our own rule, a cell is partly crystallised if its cations' strongest Bragg peak is over half a perfect crystal's. Glassy ones have 0.15 to 0.4 of it, and some lie between.", "The hybrid's gaps of these glasses can miss those of real films by about 2 eV either way. Silica's is 9.9 eV against a measured 8.9 (Afanas'ev and Stesmans, 2000), and MgO's barriers on GaN are 2.3 eV for holes and 0.1 for electrons, against a measured 1.2 and 2.8 (Supardan and colleagues, 2019)."], "quench_ps": 13.8, "partly_crystallised": false, "strongest_bragg_peak_of_the_cations": 0.193, "barriers_ev": {"electrons": 1.506, "holes": 0.874}, "r2scan_gap_at_one_k_point_ev": 1.816, "largest_force_left_ev_angstrom": 0.335, "structure_from_learned_potential": {"lattice_angstrom": [[9.567, 5.524, 0.0], [-9.567, 5.524, 0.0], [0.0, 0.0, 49.839]], "sites_fractional": [["Ga", 0.0032, 0.5039, 0.5638], ["Ga", 0.1691, 0.8357, 0.5632], ["Ga", 0.0003, 0.004, 0.5646], ["Ga", 0.1693, 0.3369, 0.5632], ["Ga", 0.3333, 0.6711, 0.5639], ["Ga", 0.3321, 0.1676, 0.564], ["Ga", 0.5039, 0.5042, 0.5628], ["Ga", 0.668, 0.8367, 0.561], ["Ga", 0.5013, 0.0029, 0.5628], ["Ga", 0.6679, 0.3343, 0.5636], ["Ga", 0.8365, 0.6675, 0.5606], ["Ga", 0.8378, 0.1723, 0.5634], ["N", 0.1669, 0.6696, 0.5498], ["N", 0.3337, 0.0028, 0.5501], ["N", 0.1662, 0.1684, 0.5507], ["N", 0.3367, 0.5032, 0.5507], ["N", 0.5004, 0.836, 0.55], ["N", 0.5003, 0.3345, 0.551], ["N", 0.6689, 0.6688, 0.5493], ["N", 0.8369, 0.0057, 0.55], ["N", 0.6695, 0.1701, 0.5502], ["N", 0.8348, 0.4982, 0.5497], ["N", 0.0026, 0.8385, 0.5509], ["N", 0.0045, 0.3384, 0.5503], ["Ga", 0.1666, 0.6668, 0.511], ["Ga", 0.3333, 0.0004, 0.5111], ["Ga", 0.1665, 0.1667, 0.5114], ["Ga", 0.3336, 0.5005, 0.5113], ["Ga", 0.4994, 0.8335, 0.5109], ["Ga", 0.4999, 0.3331, 0.5114], ["Ga", 0.6665, 0.6666, 0.5104], ["Ga", 0.8347, 0.0015, 0.511], ["Ga", 0.6673, 0.1672, 0.5111], ["Ga", 0.8337, 0.4987, 0.5108], ["Ga", 0.0011, 0.835, 0.5112], ["Ga", 0.0007, 0.3342, 0.5112], ["N", 0.0, 0.5, 0.498], ["N", 0.1667, 0.8333, 0.498], ["N", 0.0, 0.0, 0.498], ["N", 0.1667, 0.3333, 0.498], ["N", 0.3333, 0.6667, 0.498], ["N", 0.3333, 0.1667, 0.498], ["N", 0.5, 0.5, 0.498], ["N", 0.6667, 0.8333, 0.498], ["N", 0.5, 0.0, 0.498], ["N", 0.6667, 0.3333, 0.498], ["N", 0.8333, 0.6667, 0.498], ["N", 0.8333, 0.1667, 0.498], ["Ga", 0.0, 0.5, 0.4587], ["Ga", 0.1667, 0.8333, 0.4587], ["Ga", 0.0, 0.0, 0.4587], ["Ga", 0.1667, 0.3333, 0.4587], ["Ga", 0.3333, 0.6667, 0.4587], ["Ga", 0.3333, 0.1667, 0.4587], ["Ga", 0.5, 0.5, 0.4587], ["Ga", 0.6667, 0.8333, 0.4587], ["Ga", 0.5, 0.0, 0.4587], ["Ga", 0.6667, 0.3333, 0.4587], ["Ga", 0.8333, 0.6667, 0.4587], ["Ga", 0.8333, 0.1667, 0.4587], ["N", 0.1667, 0.6667, 0.4459], ["N", 0.3333, 1.0, 0.4459], ["N", 0.1667, 0.1667, 0.4459], ["N", 0.3333, 0.5, 0.4459], ["N", 0.5, 0.8333, 0.4459], ["N", 0.5, 0.3333, 0.4459], ["N", 0.6667, 0.6667, 0.4459], ["N", 0.8333, 1.0, 0.4459], ["N", 0.6667, 0.1667, 0.4459], ["N", 0.8333, 0.5, 0.4459], ["N", 0.0, 0.8333, 0.4459], ["N", 1.0, 0.3333, 0.4459], ["Ga", 0.1667, 0.6667, 0.4066], ["Ga", 0.3333, 1.0, 0.4066], ["Ga", 0.1667, 0.1667, 0.4066], ["Ga", 0.3333, 0.5, 0.4066], ["Ga", 0.5, 0.8333, 0.4066], ["Ga", 0.5, 0.3333, 0.4066], ["Ga", 0.6667, 0.6667, 0.4066], ["Ga", 0.8333, 1.0, 0.4066], ["Ga", 0.6667, 0.1667, 0.4066], ["Ga", 0.8333, 0.5, 0.4066], ["Ga", 0.0, 0.8333, 0.4066], ["Ga", 1.0, 0.3333, 0.4066], ["N", 0.0, 0.5, 0.3938], ["N", 0.1667, 0.8333, 0.3938], ["N", 0.0, 0.0, 0.3938], ["N", 0.1667, 0.3333, 0.3938], ["N", 0.3333, 0.6667, 0.3938], ["N", 0.3333, 0.1667, 0.3938], ["N", 0.5, 0.5, 0.3938], ["N", 0.6667, 0.8333, 0.3938], ["N", 0.5, 0.0, 0.3938], ["N", 0.6667, 0.3333, 0.3938], ["N", 0.8333, 0.6667, 0.3938], ["N", 0.8333, 0.1667, 0.3938], ["Ga", 0.0, 0.5, 0.3545], ["Ga", 0.1667, 0.8333, 0.3545], ["Ga", 0.0, 0.0, 0.3545], ["Ga", 0.1667, 0.3333, 0.3545], ["Ga", 0.3333, 0.6667, 0.3545], ["Ga", 0.3333, 0.1667, 0.3545], ["Ga", 0.5, 0.5, 0.3545], ["Ga", 0.6667, 0.8333, 0.3545], ["Ga", 0.5, 0.0, 0.3545], ["Ga", 0.6667, 0.3333, 0.3545], ["Ga", 0.8333, 0.6667, 0.3545], ["Ga", 0.8333, 0.1667, 0.3545], ["N", 0.1667, 0.6667, 0.3417], ["N", 0.3333, 1.0, 0.3417], ["N", 0.1667, 0.1667, 0.3417], ["N", 0.3333, 0.5, 0.3417], ["N", 0.5, 0.8333, 0.3417], ["N", 0.5, 0.3333, 0.3417], ["N", 0.6667, 0.6667, 0.3417], ["N", 0.8333, 1.0, 0.3417], ["N", 0.6667, 0.1667, 0.3417], ["N", 0.8333, 0.5, 0.3417], ["N", 0.0, 0.8333, 0.3417], ["N", 1.0, 0.3333, 0.3417], ["H", 0.3333, 1.0, 0.3212], ["H", 0.1667, 0.1667, 0.3212], ["H", 0.3333, 0.5, 0.3212], ["H", 0.5, 0.8333, 0.3212], ["H", 0.6667, 0.6667, 0.3212], ["H", 0.6667, 0.1667, 0.3212], ["H", 0.8333, 0.5, 0.3212], ["H", 0.0, 0.8333, 0.3212], ["H", 1.0, 0.3333, 0.3212], ["Ga", 0.0002, 0.5032, 0.0006], ["Ga", 0.1644, 0.8307, 0.0031], ["Ga", 0.0025, 0.0051, 0.9994], ["Ga", 0.1674, 0.339, 0.003], ["Ga", 0.3344, 0.6655, 0.9992], ["Ga", 0.3305, 0.1724, 0.9981], ["Ga", 0.5034, 0.5122, 0.9986], ["Ga", 0.6751, 0.8417, 0.9991], ["Ga", 0.5009, 0.0014, 0.0068], ["Ga", 0.6671, 0.3368, 0.0003], ["Ga", 0.8343, 0.6707, 0.9983], ["Ga", 0.8378, 0.1723, 0.0006], ["N", 0.1698, 0.6663, 0.0135], ["N", 0.3337, 0.0048, 0.0121], ["N", 0.1676, 0.1699, 0.0135], ["N", 0.3359, 0.5052, 0.0138], ["N", 0.5008, 0.8332, 0.0123], ["N", 0.4993, 0.3384, 0.0107], ["N", 0.6727, 0.6749, 0.0128], ["N", 0.8382, 0.0067, 0.0131], ["N", 0.6673, 0.1691, 0.0134], ["N", 0.8332, 0.504, 0.0126], ["N", 0.9993, 0.8362, 0.0129], ["N", 0.0001, 0.3387, 0.014], ["Ga", 0.1672, 0.6655, 0.0525], ["Ga", 0.3321, 0.0013, 0.0527], ["Ga", 0.1664, 0.1664, 0.0522], ["Ga", 0.3344, 0.501, 0.0524], ["Ga", 0.5002, 0.8309, 0.0525], ["Ga", 0.4995, 0.3345, 0.0511], ["Ga", 0.6679, 0.6676, 0.0516], ["Ga", 0.8343, 0.0006, 0.052], ["Ga", 0.6688, 0.1688, 0.053], ["Ga", 0.8338, 0.5016, 0.0519], ["Ga", 0.9981, 0.8333, 0.0521], ["Ga", 0.0001, 0.3342, 0.0527], ["N", 0.0, 0.5, 0.065], ["N", 0.1667, 0.8333, 0.065], ["N", 0.0, 0.0, 0.065], ["N", 0.1667, 0.3333, 0.065], ["N", 0.3333, 0.6667, 0.065], ["N", 0.3333, 0.1667, 0.065], ["N", 0.5, 0.5, 0.065], ["N", 0.6667, 0.8333, 0.065], ["N", 0.5, 0.0, 0.065], ["N", 0.6667, 0.3333, 0.065], ["N", 0.8333, 0.6667, 0.065], ["N", 0.8333, 0.1667, 0.065], ["Ga", 0.0, 0.5, 0.1042], ["Ga", 0.1667, 0.8333, 0.1042], ["Ga", 0.0, 0.0, 0.1042], ["Ga", 0.1667, 0.3333, 0.1042], ["Ga", 0.3333, 0.6667, 0.1042], ["Ga", 0.3333, 0.1667, 0.1042], ["Ga", 0.5, 0.5, 0.1042], ["Ga", 0.6667, 0.8333, 0.1042], ["Ga", 0.5, 0.0, 0.1042], ["Ga", 0.6667, 0.3333, 0.1042], ["Ga", 0.8333, 0.6667, 0.1042], ["Ga", 0.8333, 0.1667, 0.1042], ["N", 0.1667, 0.6667, 0.1171], ["N", 0.3333, 1.0, 0.1171], ["N", 0.1667, 0.1667, 0.1171], ["N", 0.3333, 0.5, 0.1171], ["N", 0.5, 0.8333, 0.1171], ["N", 0.5, 0.3333, 0.1171], ["N", 0.6667, 0.6667, 0.1171], ["N", 0.8333, 1.0, 0.1171], ["N", 0.6667, 0.1667, 0.1171], ["N", 0.8333, 0.5, 0.1171], ["N", 0.0, 0.8333, 0.1171], ["N", 1.0, 0.3333, 0.1171], ["Ga", 0.1667, 0.6667, 0.1563], ["Ga", 0.3333, 1.0, 0.1563], ["Ga", 0.1667, 0.1667, 0.1563], ["Ga", 0.3333, 0.5, 0.1563], ["Ga", 0.5, 0.8333, 0.1563], ["Ga", 0.5, 0.3333, 0.1563], ["Ga", 0.6667, 0.6667, 0.1563], ["Ga", 0.8333, 1.0, 0.1563], ["Ga", 0.6667, 0.1667, 0.1563], ["Ga", 0.8333, 0.5, 0.1563], ["Ga", 0.0, 0.8333, 0.1563], ["Ga", 1.0, 0.3333, 0.1563], ["N", 0.0, 0.5, 0.1692], ["N", 0.1667, 0.8333, 0.1692], ["N", 0.0, 0.0, 0.1692], ["N", 0.1667, 0.3333, 0.1692], ["N", 0.3333, 0.6667, 0.1692], ["N", 0.3333, 0.1667, 0.1692], ["N", 0.5, 0.5, 0.1692], ["N", 0.6667, 0.8333, 0.1692], ["N", 0.5, 0.0, 0.1692], ["N", 0.6667, 0.3333, 0.1692], ["N", 0.8333, 0.6667, 0.1692], ["N", 0.8333, 0.1667, 0.1692], ["Ga", 0.0, 0.5, 0.2084], ["Ga", 0.1667, 0.8333, 0.2084], ["Ga", 0.0, 0.0, 0.2084], ["Ga", 0.1667, 0.3333, 0.2084], ["Ga", 0.3333, 0.6667, 0.2084], ["Ga", 0.3333, 0.1667, 0.2084], ["Ga", 0.5, 0.5, 0.2084], ["Ga", 0.6667, 0.8333, 0.2084], ["Ga", 0.5, 0.0, 0.2084], ["Ga", 0.6667, 0.3333, 0.2084], ["Ga", 0.8333, 0.6667, 0.2084], ["Ga", 0.8333, 0.1667, 0.2084], ["N", 0.1667, 0.6667, 0.2213], ["N", 0.3333, 1.0, 0.2213], ["N", 0.1667, 0.1667, 0.2213], ["N", 0.3333, 0.5, 0.2213], ["N", 0.5, 0.8333, 0.2213], ["N", 0.5, 0.3333, 0.2213], ["N", 0.6667, 0.6667, 0.2213], ["N", 0.8333, 1.0, 0.2213], ["N", 0.6667, 0.1667, 0.2213], ["N", 0.8333, 0.5, 0.2213], ["N", 0.0, 0.8333, 0.2213], ["N", 1.0, 0.3333, 0.2213], ["H", 0.3333, 1.0, 0.2418], ["H", 0.1667, 0.1667, 0.2418], ["H", 0.3333, 0.5, 0.2418], ["H", 0.5, 0.8333, 0.2418], ["H", 0.6667, 0.6667, 0.2418], ["H", 0.6667, 0.1667, 0.2418], ["H", 0.8333, 0.5, 0.2418], ["H", 0.0, 0.8333, 0.2418], ["H", 1.0, 0.3333, 0.2418], ["O", 0.798, 0.4837, 0.9193], ["O", 0.1017, 0.7165, 0.869], ["O", 0.206, 0.0561, 0.647], ["Sc", 0.9715, 0.6738, 0.7269], ["Nb", 0.7925, 0.0837, 0.8462], ["Sc", 0.123, 0.1971, 0.8848], ["O", 0.8045, 0.2428, 0.8318], ["O", 0.151, 0.2011, 0.8388], ["Sc", 0.0606, 0.2827, 0.6952], ["O", 0.0202, 0.5141, 0.6011], ["O", 0.3983, 0.9999, 0.8782], ["O", 0.3655, 0.7073, 0.8832], ["Nb", 0.7461, 0.9437, 0.6822], ["Nb", 0.9489, 0.7195, 0.8521], ["O", 0.8216, 0.6698, 0.8781], ["O", 0.6453, 0.5759, 0.7896], ["O", 0.6647, 0.3466, 0.6019], ["Sc", 0.0037, 0.3471, 0.6246], ["O", 0.282, 0.3345, 0.9133], ["O", 0.1808, 0.3544, 0.9664], ["O", 0.0207, 0.8255, 0.6998], ["O", 0.0174, 0.0147, 0.9624], ["O", 0.1812, 0.8329, 0.6006], ["O", 0.07, 0.2378, 0.6499], ["Nb", 0.8324, 0.3619, 0.9411], ["O", 0.6514, 0.2464, 0.6968], ["O", 0.2675, 0.8363, 0.9194], ["Nb", 0.1849, 0.2341, 0.9415], ["Nb", 0.6868, 0.5198, 0.6179], ["Nb", 0.2053, 0.2156, 0.6281], ["O", 0.3239, 0.6659, 0.5999], ["O", 0.9913, 0.0097, 0.6028], ["O", 0.3191, 0.3339, 0.7754], ["O", 0.694, 0.7242, 0.9188], ["O", 0.9065, 0.7232, 0.7599], ["O", 0.8509, 0.2032, 0.9645], ["Sc", 0.5476, 0.7274, 0.9416], ["Sc", 0.4493, 0.5315, 0.7841], ["Nb", 0.8261, 0.9065, 0.6245], ["O", 0.511, 0.1139, 0.6478], ["O", 0.3538, 0.3616, 0.6417], ["O", 0.0124, 0.1646, 0.9218], ["Sc", 0.3351, 0.6911, 0.6723], ["O", 0.1421, 0.1506, 0.7002], ["Nb", 0.4813, 0.8963, 0.887], ["O", 0.8292, 0.5561, 0.7001], ["O", 0.5882, 0.9227, 0.9178], ["O", 0.8821, 0.5581, 0.8291], ["O", 0.3618, 0.6004, 0.759], ["O", 0.95, 0.3883, 0.6944], ["O", 0.5054, 0.0304, 0.599], ["O", 0.149, 0.8053, 0.9665], ["O", 0.5098, 0.5778, 0.9653], ["Sc", 0.6733, 0.1614, 0.6223], ["O", 0.745, 0.7153, 0.6363], ["O", 0.6858, 0.322, 0.9639], ["O", 0.7133, 0.4847, 0.6535], ["Sc", 0.8049, 0.064, 0.9354], ["O", 0.7305, 0.7799, 0.6948], ["O", 0.8701, 0.0983, 0.7002], ["O", 0.3373, 0.7585, 0.7122], ["O", 0.9299, 0.9288, 0.6608], ["O", 0.7857, 0.2209, 0.9172], ["Sc", 0.1954, 0.9213, 0.8867], ["O", 0.924, 0.7911, 0.8153], ["Nb", 0.1407, 0.005, 0.684], ["Sc", 0.9292, 0.417, 0.8122], ["Sc", 0.3722, 0.552, 0.6234], ["Nb", 0.1336, 0.6784, 0.6265], ["O", 0.2924, 0.1534, 0.9613], ["O", 0.3294, 0.6851, 0.9605], ["O", 0.1762, 0.5418, 0.644], ["O", 0.8318, 0.6706, 0.961], ["Sc", 0.1636, 0.5712, 0.877], ["Sc", 0.8407, 0.7107, 0.6722], ["O", 0.5262, 0.5184, 0.601], ["O", 0.1724, 0.3355, 0.6012], ["O", 0.846, 0.0012, 0.8211], ["O", 0.6851, 0.8906, 0.9635], ["Nb", 0.8229, 0.6671, 0.9233], ["O", 0.9193, 0.1273, 0.8727], ["O", 0.8366, 0.6375, 0.5971], ["O", 0.0933, 0.3115, 0.7381], ["O", 0.0019, 0.5128, 0.963], ["O", 0.0687, 0.9287, 0.8563], ["O", 0.235, 0.4966, 0.6982], ["O", 0.7472, 0.0016, 0.6432], ["O", 0.4676, 0.67, 0.6527], ["Nb", 0.1936, 0.3909, 0.833], ["O", 0.8287, 0.3159, 0.646], ["O", 0.8494, 0.4689, 0.7819], ["O", 0.1012, 0.5021, 0.8374], ["O", 0.6959, 0.8476, 0.5971], ["O", 0.6124, 0.9467, 0.8589], ["Nb", 0.8, 0.3895, 0.68], ["O", 0.0895, 0.6005, 0.7411], ["Sc", 0.4949, 0.0607, 0.6852], ["Nb", 0.1788, 0.6807, 0.9415], ["Nb", 0.1308, 0.2579, 0.7702], ["O", 0.0129, 0.7949, 0.9178], ["O", 0.1827, 0.0666, 0.9089], ["Nb", 0.8299, 0.623, 0.7905], ["O", 0.1919, 0.4005, 0.8713], ["O", 0.8469, 0.1991, 0.6], ["O", 0.0613, 0.0757, 0.781], ["O", 0.2907, 0.8217, 0.6477], ["O", 0.3058, 0.1535, 0.6008], ["O", 0.0706, 0.3369, 0.7987], ["O", 0.5717, 0.9314, 0.6872], ["Nb", 0.2469, 0.595, 0.73], ["Sc", 0.0252, 0.0045, 0.8193], ["O", 0.0974, 0.5402, 0.9154], ["Sc", 0.3431, 0.0044, 0.6231], ["Sc", 0.1362, 0.952, 0.9439], ["O", 0.3702, 0.5103, 0.8213], ["O", 0.3054, 0.0227, 0.6963], ["O", 0.9987, 0.674, 0.6478]]}, "structure_after_r2scan": {"lattice_angstrom": [[9.567, 5.524, 0.0], [-9.567, 5.524, 0.0], [0.0, 0.0, 49.839]], "sites_fractional": [["Ga", 0.0037, 0.5009, 0.5636], ["Ga", 0.1682, 0.8323, 0.563], ["Ga", 0.0012, 0.0022, 0.5643], ["Ga", 0.1691, 0.3341, 0.5635], ["Ga", 0.3337, 0.6682, 0.5641], ["Ga", 0.332, 0.1654, 0.5635], ["Ga", 0.5033, 0.5019, 0.5627], ["Ga", 0.6703, 0.8341, 0.5613], ["Ga", 0.5009, 0.0008, 0.5621], ["Ga", 0.6681, 0.3339, 0.5623], ["Ga", 0.8356, 0.6649, 0.5606], ["Ga", 0.8371, 0.1696, 0.563], ["N", 0.1676, 0.667, 0.5498], ["N", 0.3327, 0.0, 0.5499], ["N", 0.1664, 0.1668, 0.5504], ["N", 0.3362, 0.5008, 0.5507], ["N", 0.5021, 0.8336, 0.5503], ["N", 0.4997, 0.3327, 0.5505], ["N", 0.6685, 0.6655, 0.5491], ["N", 0.8375, 0.0038, 0.5499], ["N", 0.6695, 0.1686, 0.5498], ["N", 0.8365, 0.4973, 0.5494], ["N", 0.0021, 0.8358, 0.5508], ["N", 0.0046, 0.3358, 0.5503], ["Ga", 0.1667, 0.6666, 0.5111], ["Ga", 0.333, 0.0001, 0.511], ["Ga", 0.1664, 0.1667, 0.5113], ["Ga", 0.3334, 0.5001, 0.5114], ["Ga", 0.4997, 0.8331, 0.5111], ["Ga", 0.4996, 0.333, 0.5112], ["Ga", 0.6665, 0.6662, 0.5104], ["Ga", 0.8346, 0.0012, 0.511], ["Ga", 0.6673, 0.167, 0.5109], ["Ga", 0.8342, 0.499, 0.5107], ["Ga", 0.001, 0.8346, 0.5112], ["Ga", 0.0009, 0.3339, 0.5113], ["N", 0.0, 0.5, 0.498], ["N", 0.1667, 0.8333, 0.498], ["N", 0.0, 0.0, 0.498], ["N", 0.1667, 0.3333, 0.498], ["N", 0.3333, 0.6667, 0.498], ["N", 0.3333, 0.1667, 0.498], ["N", 0.5, 0.5, 0.498], ["N", 0.6667, 0.8333, 0.498], ["N", 0.5, 0.0, 0.498], ["N", 0.6667, 0.3333, 0.498], ["N", 0.8333, 0.6667, 0.498], ["N", 0.8333, 0.1667, 0.498], ["Ga", 0.0, 0.5, 0.4587], ["Ga", 0.1667, 0.8333, 0.4587], ["Ga", 0.0, 0.0, 0.4587], ["Ga", 0.1667, 0.3333, 0.4587], ["Ga", 0.3333, 0.6667, 0.4587], ["Ga", 0.3333, 0.1667, 0.4587], ["Ga", 0.5, 0.5, 0.4587], ["Ga", 0.6667, 0.8333, 0.4587], ["Ga", 0.5, 0.0, 0.4587], ["Ga", 0.6667, 0.3333, 0.4587], ["Ga", 0.8333, 0.6667, 0.4587], ["Ga", 0.8333, 0.1667, 0.4587], ["N", 0.1667, 0.6667, 0.4459], ["N", 0.3333, 1.0, 0.4459], ["N", 0.1667, 0.1667, 0.4459], ["N", 0.3333, 0.5, 0.4459], ["N", 0.5, 0.8333, 0.4459], ["N", 0.5, 0.3333, 0.4459], ["N", 0.6667, 0.6667, 0.4459], ["N", 0.8333, 1.0, 0.4459], ["N", 0.6667, 0.1667, 0.4459], ["N", 0.8333, 0.5, 0.4459], ["N", 0.0, 0.8333, 0.4459], ["N", 1.0, 0.3333, 0.4459], ["Ga", 0.1667, 0.6667, 0.4066], ["Ga", 0.3333, 1.0, 0.4066], ["Ga", 0.1667, 0.1667, 0.4066], ["Ga", 0.3333, 0.5, 0.4066], ["Ga", 0.5, 0.8333, 0.4066], ["Ga", 0.5, 0.3333, 0.4066], ["Ga", 0.6667, 0.6667, 0.4066], ["Ga", 0.8333, 1.0, 0.4066], ["Ga", 0.6667, 0.1667, 0.4066], ["Ga", 0.8333, 0.5, 0.4066], ["Ga", 0.0, 0.8333, 0.4066], ["Ga", 1.0, 0.3333, 0.4066], ["N", 0.0, 0.5, 0.3938], ["N", 0.1667, 0.8333, 0.3938], ["N", 0.0, 0.0, 0.3938], ["N", 0.1667, 0.3333, 0.3938], ["N", 0.3333, 0.6667, 0.3938], ["N", 0.3333, 0.1667, 0.3938], ["N", 0.5, 0.5, 0.3938], ["N", 0.6667, 0.8333, 0.3938], ["N", 0.5, 0.0, 0.3938], ["N", 0.6667, 0.3333, 0.3938], ["N", 0.8333, 0.6667, 0.3938], ["N", 0.8333, 0.1667, 0.3938], ["Ga", 0.0, 0.5, 0.3545], ["Ga", 0.1667, 0.8333, 0.3545], ["Ga", 0.0, 0.0, 0.3545], ["Ga", 0.1667, 0.3333, 0.3545], ["Ga", 0.3333, 0.6667, 0.3545], ["Ga", 0.3333, 0.1667, 0.3545], ["Ga", 0.5, 0.5, 0.3545], ["Ga", 0.6667, 0.8333, 0.3545], ["Ga", 0.5, 0.0, 0.3545], ["Ga", 0.6667, 0.3333, 0.3545], ["Ga", 0.8333, 0.6667, 0.3545], ["Ga", 0.8333, 0.1667, 0.3545], ["N", 0.1667, 0.6667, 0.3417], ["N", 0.3333, 1.0, 0.3417], ["N", 0.1667, 0.1667, 0.3417], ["N", 0.3333, 0.5, 0.3417], ["N", 0.5, 0.8333, 0.3417], ["N", 0.5, 0.3333, 0.3417], ["N", 0.6667, 0.6667, 0.3417], ["N", 0.8333, 1.0, 0.3417], ["N", 0.6667, 0.1667, 0.3417], ["N", 0.8333, 0.5, 0.3417], ["N", 0.0, 0.8333, 0.3417], ["N", 1.0, 0.3333, 0.3417], ["H", 0.3333, 1.0, 0.3212], ["H", 0.1667, 0.1667, 0.3212], ["H", 0.3333, 0.5, 0.3212], ["H", 0.5, 0.8333, 0.3212], ["H", 0.6667, 0.6667, 0.3212], ["H", 0.6667, 0.1667, 0.3212], ["H", 0.8333, 0.5, 0.3212], ["H", 0.0, 0.8333, 0.3212], ["H", 1.0, 0.3333, 0.3212], ["Ga", 0.9953, 0.498, 0.0003], ["Ga", 0.1621, 0.826, 0.0024], ["Ga", 0.9996, 0.001, 0.9996], ["Ga", 0.1664, 0.3365, 0.0026], ["Ga", 0.3307, 0.6619, 0.9992], ["Ga", 0.3269, 0.1662, 0.9978], ["Ga", 0.5003, 0.5079, 0.9982], ["Ga", 0.672, 0.8384, 0.9985], ["Ga", 0.4996, 0.9992, 0.0062], ["Ga", 0.6626, 0.3319, 0.0006], ["Ga", 0.8305, 0.6664, 0.9986], ["Ga", 0.8343, 0.1671, 1.0], ["N", 0.1655, 0.6613, 0.0134], ["N", 0.3313, 0.0003, 0.0121], ["N", 0.1653, 0.1668, 0.0134], ["N", 0.3342, 0.5028, 0.0138], ["N", 0.498, 0.8304, 0.0121], ["N", 0.4951, 0.3339, 0.0109], ["N", 0.6692, 0.6718, 0.0127], ["N", 0.835, 0.0026, 0.013], ["N", 0.666, 0.1658, 0.0137], ["N", 0.8294, 0.4996, 0.0127], ["N", 0.9976, 0.8323, 0.0128], ["N", 0.9973, 0.3342, 0.0136], ["Ga", 0.1667, 0.6649, 0.0523], ["Ga", 0.3318, 0.0009, 0.0525], ["Ga", 0.1662, 0.1662, 0.0521], ["Ga", 0.3342, 0.5007, 0.0523], ["Ga", 0.4999, 0.8307, 0.0522], ["Ga", 0.4986, 0.334, 0.051], ["Ga", 0.6674, 0.6674, 0.0514], ["Ga", 0.8338, 0.0002, 0.0518], ["Ga", 0.6685, 0.1682, 0.0529], ["Ga", 0.8332, 0.501, 0.0518], ["Ga", 0.9981, 0.8329, 0.0519], ["Ga", 0.9997, 0.3336, 0.0523], ["N", 0.0, 0.5, 0.065], ["N", 0.1667, 0.8333, 0.065], ["N", 0.0, 0.0, 0.065], ["N", 0.1667, 0.3333, 0.065], ["N", 0.3333, 0.6667, 0.065], ["N", 0.3333, 0.1667, 0.065], ["N", 0.5, 0.5, 0.065], ["N", 0.6667, 0.8333, 0.065], ["N", 0.5, 0.0, 0.065], ["N", 0.6667, 0.3333, 0.065], ["N", 0.8333, 0.6667, 0.065], ["N", 0.8333, 0.1667, 0.065], ["Ga", 0.0, 0.5, 0.1042], ["Ga", 0.1667, 0.8333, 0.1042], ["Ga", 0.0, 0.0, 0.1042], ["Ga", 0.1667, 0.3333, 0.1042], ["Ga", 0.3333, 0.6667, 0.1042], ["Ga", 0.3333, 0.1667, 0.1042], ["Ga", 0.5, 0.5, 0.1042], ["Ga", 0.6667, 0.8333, 0.1042], ["Ga", 0.5, 0.0, 0.1042], ["Ga", 0.6667, 0.3333, 0.1042], ["Ga", 0.8333, 0.6667, 0.1042], ["Ga", 0.8333, 0.1667, 0.1042], ["N", 0.1667, 0.6667, 0.1171], ["N", 0.3333, 1.0, 0.1171], ["N", 0.1667, 0.1667, 0.1171], ["N", 0.3333, 0.5, 0.1171], ["N", 0.5, 0.8333, 0.1171], ["N", 0.5, 0.3333, 0.1171], ["N", 0.6667, 0.6667, 0.1171], ["N", 0.8333, 1.0, 0.1171], ["N", 0.6667, 0.1667, 0.1171], ["N", 0.8333, 0.5, 0.1171], ["N", 0.0, 0.8333, 0.1171], ["N", 1.0, 0.3333, 0.1171], ["Ga", 0.1667, 0.6667, 0.1563], ["Ga", 0.3333, 1.0, 0.1563], ["Ga", 0.1667, 0.1667, 0.1563], ["Ga", 0.3333, 0.5, 0.1563], ["Ga", 0.5, 0.8333, 0.1563], ["Ga", 0.5, 0.3333, 0.1563], ["Ga", 0.6667, 0.6667, 0.1563], ["Ga", 0.8333, 1.0, 0.1563], ["Ga", 0.6667, 0.1667, 0.1563], ["Ga", 0.8333, 0.5, 0.1563], ["Ga", 0.0, 0.8333, 0.1563], ["Ga", 1.0, 0.3333, 0.1563], ["N", 0.0, 0.5, 0.1692], ["N", 0.1667, 0.8333, 0.1692], ["N", 0.0, 0.0, 0.1692], ["N", 0.1667, 0.3333, 0.1692], ["N", 0.3333, 0.6667, 0.1692], ["N", 0.3333, 0.1667, 0.1692], ["N", 0.5, 0.5, 0.1692], ["N", 0.6667, 0.8333, 0.1692], ["N", 0.5, 0.0, 0.1692], ["N", 0.6667, 0.3333, 0.1692], ["N", 0.8333, 0.6667, 0.1692], ["N", 0.8333, 0.1667, 0.1692], ["Ga", 0.0, 0.5, 0.2084], ["Ga", 0.1667, 0.8333, 0.2084], ["Ga", 0.0, 0.0, 0.2084], ["Ga", 0.1667, 0.3333, 0.2084], ["Ga", 0.3333, 0.6667, 0.2084], ["Ga", 0.3333, 0.1667, 0.2084], ["Ga", 0.5, 0.5, 0.2084], ["Ga", 0.6667, 0.8333, 0.2084], ["Ga", 0.5, 0.0, 0.2084], ["Ga", 0.6667, 0.3333, 0.2084], ["Ga", 0.8333, 0.6667, 0.2084], ["Ga", 0.8333, 0.1667, 0.2084], ["N", 0.1667, 0.6667, 0.2213], ["N", 0.3333, 1.0, 0.2213], ["N", 0.1667, 0.1667, 0.2213], ["N", 0.3333, 0.5, 0.2213], ["N", 0.5, 0.8333, 0.2213], ["N", 0.5, 0.3333, 0.2213], ["N", 0.6667, 0.6667, 0.2213], ["N", 0.8333, 1.0, 0.2213], ["N", 0.6667, 0.1667, 0.2213], ["N", 0.8333, 0.5, 0.2213], ["N", 0.0, 0.8333, 0.2213], ["N", 1.0, 0.3333, 0.2213], ["H", 0.3333, 1.0, 0.2418], ["H", 0.1667, 0.1667, 0.2418], ["H", 0.3333, 0.5, 0.2418], ["H", 0.5, 0.8333, 0.2418], ["H", 0.6667, 0.6667, 0.2418], ["H", 0.6667, 0.1667, 0.2418], ["H", 0.8333, 0.5, 0.2418], ["H", 0.0, 0.8333, 0.2418], ["H", 1.0, 0.3333, 0.2418], ["O", 0.7788, 0.4602, 0.9213], ["O", 0.0628, 0.6629, 0.8699], ["O", 0.2179, 0.057, 0.6475], ["Sc", 0.9605, 0.6441, 0.7282], ["Nb", 0.7628, 0.0285, 0.8538], ["Sc", 0.079, 0.1499, 0.8877], ["O", 0.816, 0.2022, 0.8399], ["O", 0.0755, 0.1324, 0.843], ["Sc", 0.0262, 0.2317, 0.6986], ["O", 0.0224, 0.5046, 0.6008], ["O", 0.3502, 0.9601, 0.8763], ["O", 0.3413, 0.6753, 0.8807], ["Nb", 0.7019, 0.9008, 0.68], ["Nb", 0.9057, 0.658, 0.8531], ["O", 0.788, 0.6246, 0.8805], ["O", 0.6015, 0.4958, 0.7886], ["O", 0.6638, 0.344, 0.6002], ["Sc", 0.0008, 0.3319, 0.6246], ["O", 0.2668, 0.3005, 0.9131], ["O", 0.1827, 0.3525, 0.9663], ["O", 0.0123, 0.7961, 0.701], ["O", 0.0094, 0.0041, 0.9627], ["O", 0.1776, 0.8228, 0.6001], ["O", 0.0601, 0.2151, 0.6486], ["Nb", 0.812, 0.3351, 0.9423], ["O", 0.6491, 0.2277, 0.6974], ["O", 0.2572, 0.8063, 0.9179], ["Nb", 0.1752, 0.2204, 0.9428], ["Nb", 0.6833, 0.5159, 0.6182], ["Nb", 0.2045, 0.2051, 0.6284], ["O", 0.3242, 0.6592, 0.6001], ["O", 0.0002, 0.0062, 0.6022], ["O", 0.2662, 0.2637, 0.7707], ["O", 0.6885, 0.7157, 0.9192], ["O", 0.8712, 0.6615, 0.7617], ["O", 0.8366, 0.1861, 0.9636], ["Sc", 0.5377, 0.7144, 0.9413], ["Sc", 0.4034, 0.4504, 0.784], ["Nb", 0.8396, 0.8896, 0.6245], ["O", 0.5101, 0.1132, 0.6462], ["O", 0.3513, 0.3568, 0.6415], ["O", 0.0003, 0.159, 0.9247], ["Sc", 0.3472, 0.7099, 0.6715], ["O", 0.1159, 0.1076, 0.7002], ["Nb", 0.4351, 0.8627, 0.8886], ["O", 0.8257, 0.5324, 0.6999], ["O", 0.5582, 0.8949, 0.9176], ["O", 0.8407, 0.4941, 0.8312], ["O", 0.3382, 0.5569, 0.7637], ["O", 0.9461, 0.3636, 0.6935], ["O", 0.5029, 0.0264, 0.5981], ["O", 0.1463, 0.7944, 0.9661], ["O", 0.5045, 0.5616, 0.9642], ["Sc", 0.6683, 0.1768, 0.6193], ["O", 0.737, 0.6961, 0.6371], ["O", 0.6649, 0.2997, 0.9646], ["O", 0.7094, 0.4647, 0.6527], ["Sc", 0.786, 0.0429, 0.9318], ["O", 0.7195, 0.7539, 0.6921], ["O", 0.8275, 0.0554, 0.697], ["O", 0.3299, 0.7096, 0.7122], ["O", 0.9533, 0.8941, 0.6572], ["O", 0.7614, 0.2002, 0.9167], ["Sc", 0.1517, 0.8733, 0.8865], ["O", 0.8714, 0.7217, 0.8169], ["Nb", 0.1272, 0.9724, 0.6831], ["Sc", 0.9001, 0.3628, 0.8145], ["Sc", 0.3697, 0.545, 0.6246], ["Nb", 0.1341, 0.6668, 0.6259], ["O", 0.2813, 0.1352, 0.9614], ["O", 0.3184, 0.6687, 0.9608], ["O", 0.1834, 0.5384, 0.6445], ["O", 0.823, 0.6601, 0.9617], ["Sc", 0.1415, 0.5319, 0.8761], ["Sc", 0.8387, 0.6846, 0.6721], ["O", 0.5228, 0.512, 0.6007], ["O", 0.1707, 0.3286, 0.6012], ["O", 0.7896, 0.9267, 0.8285], ["O", 0.6754, 0.8795, 0.9628], ["Nb", 0.8059, 0.6439, 0.924], ["O", 0.8564, 0.0333, 0.885], ["O", 0.8334, 0.6322, 0.5969], ["O", 0.001, 0.199, 0.7407], ["O", 0.9872, 0.4968, 0.9628], ["O", 0.0273, 0.867, 0.8559], ["O", 0.2028, 0.4117, 0.7107], ["O", 0.7534, 0.9723, 0.6435], ["O", 0.4732, 0.6697, 0.6534], ["Nb", 0.1457, 0.3272, 0.834], ["O", 0.8269, 0.3028, 0.6453], ["O", 0.8185, 0.4078, 0.7835], ["O", 0.0851, 0.4659, 0.8358], ["O", 0.7128, 0.8363, 0.5965], ["O", 0.5714, 0.9315, 0.8607], ["Nb", 0.7969, 0.3683, 0.6799], ["O", 0.0761, 0.5669, 0.7415], ["Sc", 0.4862, 0.0565, 0.6836], ["Nb", 0.1638, 0.6557, 0.9416], ["Nb", 0.074, 0.1807, 0.7712], ["O", 0.0006, 0.7594, 0.9191], ["O", 0.1447, 0.0276, 0.9085], ["Nb", 0.7883, 0.5558, 0.7913], ["O", 0.1424, 0.3473, 0.8726], ["O", 0.8419, 0.1925, 0.5996], ["O", 0.0104, 0.0024, 0.7841], ["O", 0.2892, 0.8202, 0.6466], ["O", 0.3057, 0.1487, 0.6001], ["O", 0.03, 0.2743, 0.7998], ["O", 0.5311, 0.9012, 0.6842], ["Nb", 0.2349, 0.5561, 0.7331], ["Sc", 0.9692, 0.9359, 0.8217], ["O", 0.0938, 0.5161, 0.9161], ["Sc", 0.3397, 0.9987, 0.622], ["Sc", 0.118, 0.9322, 0.9442], ["O", 0.3232, 0.4176, 0.8217], ["O", 0.2952, 0.9938, 0.6954], ["O", 0.9956, 0.6527, 0.6474]]}, "definitions": "The barrier for holes is the channel's valence edge less the insulator's, and that for electrons is the insulator's conduction edge less the channel's. By our own rule, the glass's valence edge passes over one filled level for every 20 anions, which in oxides usually puts it 0.2 to 0.7 eV under the highest, and with nitrogen can put it further. Its conduction edge passes over up to as many empty levels that are spread over fewer than ten atoms.", "run_times": ["r²SCAN and HSE06 on the channel's crystal (4 atoms): 11 s on 16 vCPUs (Intel Xeon).", "melt, quench and vibrations of the glass with PET-MAD, 6 runs (102 atoms): 2,188 to 2,890 s each on 4 vCPUs (AMD EPYC).", "r²SCAN relaxation of the glass in the DFT code, 6 runs (102 atoms): 242 to 482 s each on 16 vCPUs (AMD EPYC).", "levels of the glass in the DFT code, once with HSE06 and twice with dielectric-dependent PBE0, 6 runs (102 atoms): 262 to 445 s each on 16 vCPUs (AMD EPYC, Intel Xeon).", "melt and quench of the insulator on the channel with PET-MAD, 10 runs (285 atoms): 1,416 to 2,450 s each on 16 vCPUs (AMD EPYC).", "r²SCAN relaxation of the stack in the DFT code, 10 runs (375 atoms): 530 to 1,144 s each on 16 vCPUs (AMD EPYC, Intel Xeon)."]}